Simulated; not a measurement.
{"formula": "YSiS3", "space_group": "P2_1/c", "property": "effective masses", "method": {"name": "r²SCAN without spin–orbit coupling or phonons, as the bare bands' conductivity masses, averaged over each edge's carriers at 300 K", "program": "The DFT code and BoltzTraP2 26.3.1", "known_error": "In our tests against HSE06 with spin–orbit coupling, r²SCAN's mean masses were 8% off for the electrons of 12 semiconductors and 13% off for the holes of nine, which were mostly too light."}, "notes": ["A carrier's mass is the harmonic mean over directions.", "The distance to the next band is the least at one k-point, among the states within 0.1 eV of the edge.", "Coordinates of k are in the reciprocal axes of the conventional cell.", "The remaining notes are on the crystal's structure and ground state.", "The gap in r²SCAN is typically 20 to 30% too narrow, by our tests."], "structure": {"cell": {"a": 6.489, "b": 7.182, "c": 10.977, "beta": 123.32}, "sites": [["Y", "4e", 0.2095, 0.1255, 0.2532], ["Si", "4e", 0.148, 0.6059, 0.067], ["S", "4e", 0.0684, 0.1767, 0.9247], ["S", "4e", 0.2817, 0.6901, 0.9382], ["S", "4e", 0.4164, 0.0221, 0.765]], "relaxed_in": "r²SCAN", "starting_structure": "a calculated one from the Alexandria database"}, "values": {"electron_mass_mₑ": 2.0, "electron_masses_by_direction_mₑ": {"at 14° from [10−1]": 1.2, "at 19° from [101]": 2.8, "along b": 2.9}, "electron_density_of_states_mass_mₑ": 3.5, "effective_density_of_conduction_states_at_300_K_per_cm3": 1.6e+20, "conduction_bottom_at": "near k = (0.43, 0, −0.43)", "distance_to_the_next_conduction_band_eV": 0.0, "hole_mass_mₑ": 1.2, "hole_masses_by_direction_mₑ": {"at 23° from the normal to the bc plane": 0.72, "at 3° from [10−1]": 1.1, "along b": 3.6}, "hole_density_of_states_mass_mₑ": 1.4, "effective_density_of_valence_states_at_300_K_per_cm3": 4.2e+19, "valence_top_at": "Γ", "distance_to_the_next_valence_band_eV": 0.23}, "ground_state": {"method": "r²SCAN", "program": "dft", "energy_above_hull_meV_per_atom": 32, "magnetic_order": "none"}, "run_times": {"this_property": ["r²SCAN single point with band energies, 6 runs (20 atoms, 24 k-points): from 9 s (bands at 42 k-points) to 26 s (bands at 320 k-points) on 16 vCPUs (AMD EPYC), summing to 2.0 min.", "r²SCAN single point with band energies (20 atoms, 24 k-points, bands at 1 k-point): 10 s on 4 vCPUs (AMD EPYC).", "BoltzTraP2, band interpolation and Boltzmann transport (20 atoms, 6 bands, 682 irreducible k-points): 17 s on 4 vCPUs (AMD EPYC).", "Together these used 33 vCPU-minutes."]}}